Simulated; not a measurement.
{"formula": "Hf4Pd15Al", "space_group": "P4/mmm", "property": "electric field gradients and quadrupole couplings", "method": {"name": "r²SCAN", "program": "our DFT code", "known_error": "In our tests on 74 crystals, 83 quadrupole couplings of various elements lay typically 10% from the measured ones, and within 25% four times in five, though small ones can be far off."}, "notes": ["The gradients are for atoms at rest. Vzz is the tensor's principal value of largest size. A coupling is the size of eQVzz/h, for the isotope's tabulated quadrupole moment Q (Stone, IAEA, INDC(NDS)-0833, 2021). A site's number counts its element's sites in the structure's order.", "Spin–orbit coupling is left out, which can move the gradients at and beside Hf. In our tests it moved some heavy elements' by next to nothing, and Bi's in Bi₂Se₃ by over half."], "caution": "Some of these results are doubtful; see the notes after them.", "values": {"sites": {"Hf1": {"Vzz_1e21_V_per_m2": 0.42, "asymmetry": 0.0, "isotope": "177Hf", "quadrupole_coupling_size_MHz": 33.9, "highest_NQR_line_MHz": 7.26}, "Hf2": {"Vzz_1e21_V_per_m2": null}, "Pd1": {"Vzz_1e21_V_per_m2": -7.95, "asymmetry": 0.0, "isotope": "105Pd", "quadrupole_coupling_size_MHz": 127, "highest_NQR_line_MHz": 38.0}, "Pd2": {"Vzz_1e21_V_per_m2": -9.47, "asymmetry": 0.03, "isotope": "105Pd", "quadrupole_coupling_size_MHz": 151, "highest_NQR_line_MHz": 45.3}, "Pd3": {"Vzz_1e21_V_per_m2": -10.2, "asymmetry": 0.0, "isotope": "105Pd", "quadrupole_coupling_size_MHz": 163, "highest_NQR_line_MHz": 48.8}, "Pd4": {"Vzz_1e21_V_per_m2": -9.78, "asymmetry": 0.0, "isotope": "105Pd", "quadrupole_coupling_size_MHz": 156, "highest_NQR_line_MHz": 46.8}, "Pd5": {"Vzz_1e21_V_per_m2": -9.76, "asymmetry": 0.1, "isotope": "105Pd", "quadrupole_coupling_size_MHz": 156, "highest_NQR_line_MHz": 46.6}, "Pd6": {"Vzz_1e21_V_per_m2": -8.97, "asymmetry": 0.03, "isotope": "105Pd", "quadrupole_coupling_size_MHz": 143, "highest_NQR_line_MHz": 43.0}, "Al": {"Vzz_1e21_V_per_m2": -0.01}}}, "structure": {"cell": {"a": 3.964, "c": 19.757}, "sites": [["Hf", "2g", 0, 0, 0.1935], ["Hf", "2g", 0, 0, 0.398], ["Pd", "1c", 0.5, 0.5, 0], ["Pd", "2e", 0, 0.5, 0.5], ["Pd", "2h", 0.5, 0.5, 0.1979], ["Pd", "2h", 0.5, 0.5, 0.3996], ["Pd", "4i", 0, 0.5, 0.0966], ["Pd", "4i", 0, 0.5, 0.2986], ["Al", "1a", 0, 0, 0]], "relaxed_in": "r²SCAN", "starting_structure": "a guess, made by putting other elements into another crystal's structure, and relaxing or resizing it with learned potentials"}, "ground_state": {"method": "r²SCAN", "program": "our DFT code", "energy_above_hull_meV_per_atom": 0, "magnetic_order": "none"}, "notes_on_the_results": {"notes": ["In 10²¹ V/m², Vzz comes out as +0.14 (asymmetry 0.00) at Hf2. That isn't given as a value, since it changes much with the k-points.", "At Al, a coarser mesh of k-points changes the gradient by 69%.", "By Löwdin's projections, Al's p orbital along the axis of Vzz holds 0.69 electrons, and the two across it 0.66 each on average. These counts move charge from anions to cations, so they compare only between sites with like neighbours, and to about 0.03 electron. In our tests an imbalance of under 0.2 electron followed the gradient poorly.", "The gradient at Pd1, Pd2, Pd3, Pd4, Pd5 and Pd6 is what is left of large parts that cancel. In our repeats of gradients over 0.3 × 10²¹ V/m² that passed our other checks, our DFT code's and VASP's sizes differed by over a quarter at 3 of 36 sites of Pd and 12 of 55 of Pt.", "At Hf1, Pd1, Pd2, Pd3, Pd4, Pd5 and Pd6, a coarser mesh of k-points may change the gradient by up to a quarter, or by 0.04 × 10²¹ V/m² where it is small.", "At Al the asymmetry comes out as 0.00, with Vzz along c, and 27Al's coupling and highest NQR line as 0.048 and 0.014 MHz. Only Vzz is given as a value, and it shows only that the gradient is near zero, since in a metal so small a one may be mostly the k-mesh's noise."]}, "run_times": {"this_property": ["Our DFT code, r²SCAN single point with electric field gradients, 2 runs (20 atoms): 29 s (324 k-points) and 47 s (676 k-points) on 16 vCPUs (Intel Xeon).", "Our DFT code, r²SCAN single point (20 atoms, 676 k-points): 76 s on 16 vCPUs (Intel Xeon).", "Together these used 41 vCPU-minutes."]}}